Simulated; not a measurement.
{"formula": "ScMgPdPt", "space_group": "P4mm", "property": "electric field gradients and quadrupole couplings", "method": {"name": "r²SCAN", "program": "our DFT code", "known_error": "These runs use's own PAW data, which differ from the ground state's."}, "notes": ["The gradients are for atoms at rest. Vzz is the tensor's principal value of largest size. A coupling is the size of eQVzz/h, for the isotope's tabulated quadrupole moment Q (Stone, IAEA, INDC(NDS)-0833, 2021).", "Spin–orbit coupling is left out, which can move the gradients at and beside Pt. In our tests it moved some heavy elements' by next to nothing, and Bi's in Bi₂Se₃ by over half.", "We haven't compared a gradient at Pt with measurement, so the known error doesn't cover it."], "caution": "Some of these results are doubtful; see the notes after them.", "structure": {"cell": {"a": 3.279, "c": 6.246}, "sites": [["Sc", "1a", 0, 0, 0], ["Mg", "1a", 0, 0, 0.4937], ["Pd", "1b", 0.5, 0.5, 0.7381], ["Pt", "1b", 0.5, 0.5, 0.2447]], "relaxed_in": "r²SCAN", "starting_structure": "a calculated one from the Open Quantum Materials Database"}, "values": {"sites": {"Sc": {"Vzz_1e21_V_per_m2": 0.85, "asymmetry": 0.0, "isotope": "45Sc", "quadrupole_coupling_size_MHz": 4.52, "highest_NQR_line_MHz": 0.969}, "Mg": {"Vzz_1e21_V_per_m2": 0.22, "asymmetry": 0.0, "isotope": "25Mg", "quadrupole_coupling_size_MHz": 1.04, "highest_NQR_line_MHz": 0.311}, "Pd": {"Vzz_1e21_V_per_m2": -3.13, "asymmetry": 0.0, "isotope": "105Pd", "quadrupole_coupling_size_MHz": 50.0, "highest_NQR_line_MHz": 15.0}, "Pt": {"Vzz_1e21_V_per_m2": -7.0, "asymmetry": 0.0, "Vzz_axis": "along c (towards a neighbouring Pd)"}}}, "ground_state": {"method": "r²SCAN", "program": "our DFT code", "energy_above_hull_meV_per_atom": 28, "magnetic_order": "none"}, "notes_on_the_results": {"notes": ["By Löwdin's projections in our DFT code, Pt's d orbitals hold 9.20 electrons, and dxy + dx²−y² − (dxz + dyz)/2 − dz² is +0.02, with z along the axis of Vzz. These counts move charge from anions to cations, so they compare only between sites with like neighbours, and to about 0.03 electron. A positive imbalance makes Vzz more positive, but uneven p orbitals, which aren't counted, often outweigh it.", "The gradient at Pd and Pt is what is left of large parts that cancel. In our repeats of gradients over 0.3 × 10²¹ V/m² that passed our other checks, our DFT code's and VASP's sizes differed by over a quarter at 3 of 36 sites of Pd.", "At Sc, Mg and Pd, a coarser mesh of k-points may change the gradient by up to a quarter, or by 0.04 × 10²¹ V/m² where it is small."]}, "run_times": {"this_property": ["Our DFT code, r²SCAN single point with electric field gradients (4 atoms, 14,976 k-points): 2.4 min on 4 vCPUs (Intel Xeon).", "Our DFT code, r²SCAN single point with electric field gradients on a coarser k-mesh as a check (4 atoms, 5,832 k-points): 88 s on 4 vCPUs (Intel Xeon).", "Our DFT code, r²SCAN single point (4 atoms, 3,150 k-points): 23 s on 4 vCPUs (AMD EPYC).", "Together these used 17 vCPU-minutes."]}}